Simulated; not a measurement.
{"formula": "Eu5Pd2", "space_group": "C2/c", "property": "Mössbauer parameters", "of": {"nucleus": "151Eu"}, "method": {"name": "r²SCAN", "program": "dft", "known_error": "In our tests its isomer shifts missed 26 measured ones by 1.3 mm/s on average, of a range of 14."}, "notes": ["The parameters are for atoms at rest. Velocities are for the γ ray of 21.54 keV. The coupling is eQVzz, for the ground level's tabulated quadrupole moment Q of +903 mb (Stone, IAEA, INDC(NDS)-0833, 2021). A site's number counts its element's sites in the structure's order.", "The isomer shift is against EuF₃, from the density at the nucleus by a straight line that is fitted to the measured shifts of 26 sites. It spreads the shifts of Eu(II) about half as widely again as they are measured. For Eu(III) it has held only in oxides and a fluoride. Beside Cl and Br, r²SCAN left that ion partly divalent, and its shift 4 mm/s too low. We haven't compared this nucleus's calculated couplings with measured ones.", "Spin–orbit coupling is left out, which can move the gradients at and beside Eu. In our tests it moved some heavy elements' by next to nothing, and Bi's in Bi₂Se₃ by over half.", "The gradients are those of the magnetic state, whose order, uneven filling of the orbitals or slight distortion can give a site a gradient or an asymmetry that the structure's symmetry forbids.", "In a metal, Eu that is really trivalent or of intermediate valence can come out too nearly divalent, with a shift that is several mm/s too low.", "The remaining notes are on the crystal's structure and ground state.", "r²SCAN puts Eu's filled 4f levels too high, which narrows the gap of a compound of divalent Eu or closes it, and its volume can be 5% too small.", "r²SCAN can choose the wrong magnetic order in a metal."], "values": {"sites": {"Eu1": {"isomer_shift_mm_per_s": -4.3, "quadrupole_coupling_mm_per_s": -9.34, "Vzz_1e21_V_per_m2": -7.43, "asymmetry": 0.21, "Vzz_axis": "at 29° to its shortest bond (to Pd)"}, "Eu2": {"isomer_shift_mm_per_s": -5.2, "quadrupole_coupling_mm_per_s": -9.88, "Vzz_1e21_V_per_m2": -7.86, "asymmetry": 0.65, "Vzz_axis": "at 15° to its shortest bond (to Pd)"}, "Eu3": {"isomer_shift_mm_per_s": -5.0, "quadrupole_coupling_mm_per_s": 9.62, "Vzz_1e21_V_per_m2": 7.65, "asymmetry": 0.62, "Vzz_axis": "at 77° to its shortest bond (to Pd)"}}, "mean_isomer_shift_mm_per_s": -4.9}, "structure": {"cell": {"a": 16.923, "b": 6.78, "c": 7.799, "beta": 97.28}, "sites": [["Eu", "4e", 0, 0.0809, 0.25], ["Eu", "8f", 0.0919, 0.3907, 0.9206], ["Eu", "8f", 0.2184, 0.0775, 0.3179], ["Pd", "8f", 0.1086, 0.2021, 0.5793]], "relaxed_in": "r²SCAN", "starting_structure": "a calculated one from the Materials Project"}, "ground_state": {"method": "r²SCAN", "program": "dft", "energy_above_hull_meV_per_atom": 0, "magnetic_order": "ferromagnetic"}, "notes_on_the_results": {"notes": ["No hyperfine field is given, since in our tests at Eu and Gd its contact part was 3 to 8 times the whole measured field."]}, "run_times": {"this_property": ["r²SCAN single point with electric field gradients, 2 runs (14 atoms, spin-polarised): 2.5 min (216 k-points) and 4.3 min (480 k-points) on 16 vCPUs (AMD EPYC)."]}}